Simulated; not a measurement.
{"formula": "Rb2PbNb2O7", "space_group": "Imm2", "property": "relaxed structure and formation energy", "method": {"name": "r²SCAN", "program": "dft", "known_error": "On oxides and halides in our tests, it missed measured formation enthalpies by 0.07 eV per atom and volumes by 1% on average. Its competing phases and elements may have used any of our builds. Put on one zero, their energies agreed within 0.13 meV per atom in nine of ten, but about one magnetic run in fifty ended in another state."}, "notes": ["A learned potential took the relaxation's first steps, and DFT finished it. No distortion of lower symmetry was looked for, except any that an order of spins or orbitals brings, so the crystal may be unstable against one.", "The values with spin–orbit coupling rest on a further run, with no atom moved. All the others leave it out. In our tests on four compounds of Pb, formation energies lay 0.12 eV per atom below measured enthalpies on average without the coupling, and 0.03 below with it.", "The hull is built from a list of measured and predicted phases of these elements, in the same method. Most of those were relaxed by a learned potential and then loosely by DFT, which in a few left the potential's cell as it was.", "In our tests the cohesive energies of 22 transition metals missed by 0.4 eV per atom on average, and a compound carries its elements' errors in proportion.", "Without spin–orbit coupling, which lowers free atoms of Tl, Pb, Bi and Po, the cohesive energy is too high.", "A label such as O1 counts that element's sites, in the structure's order.", "The formation energy is relative to bcc Rb, fcc Pb, bcc Nb and O₂ molecules.", "In a wide-gap oxide of Ti, V, Nb, Ta, Mo or W, the gap in r²SCAN is typically 0 to 15% below the measured edge of absorption, by our tests."], "structure": {"cell": {"a": 3.994, "b": 22.369, "c": 4.177}, "sites": [["Rb", "4d", 0, 0.1915, 0], ["Pb", "2a", 0, 0, 0.08], ["Nb", "4d", 0, 0.4055, 0.0221], ["O", "2b", 0, 0.5, 0.9311], ["O", "4d", 0, 0.0861, 0.4599], ["O", "4d", 0, 0.3239, 0.9789], ["O", "4d", 0, 0.4104, 0.4656]], "relaxed_in": "r²SCAN", "before_relaxation": {"source": "a guess, made by putting other elements into another crystal's structure, and relaxing or resizing it with learned potentials", "space_group": "Cm", "cell": {"a": 5.757, "b": 22.44, "c": 4.007, "beta": 133.84}, "sites": [["Rb", "4b", 0, 0.1906, 0], ["Pb", "2a", 0.082, 0, 0.0912], ["Nb", "4b", 0.0228, 0.4057, 0.025], ["O", "2a", 0.4378, 0, 0.9335], ["O", "4b", 0.4659, 0.0863, 0.4642], ["O", "4b", 0.4707, 0.4106, 0.4679], ["O", "4b", 0.4805, 0.1758, 0.9785]]}}, "values": {"formation_energy_eV_per_atom": -2.485, "energy_above_hull_meV_per_atom": 0, "cohesive_energy_eV_per_atom": 5.57, "band_gap_eV": 3.05, "gap_is_direct": false, "least_direct_gap_eV": 3.6, "density_g_per_cm3": 6.02, "volume_Å3_per_atom": 15.55, "magnetic_order": "none", "formation_energy_with_spin_orbit_eV_per_atom": -2.458, "band_gap_with_spin_orbit_eV": 3.03, "least_direct_gap_with_spin_orbit_eV": 3.53, "dimensions_of_bonding": 3, "is_polar": true, "nearest_neighbours_Å": {"Nb–O": 1.83, "Pb–O": 2.48, "Rb–O": 2.85}, "neighbours": {"Rb": "9 O at 2.85 to 3.26 Å", "Pb": "8 O (2 at 2.48, 2 at 2.50 and 4 at 2.87 Å) [2 more O at 3.23 Å]", "Nb": "6 O at 1.83 to 2.33 Å [NbO₆ octahedron, uneven bonds, angles 77 to 99°]", "O1": "2 Nb at 2.15 Å (160° apart) and 2 Pb at 2.48 Å", "O2": "2 Nb at 2.02 Å (162° apart), 1 Pb at 2.50 Å and 2 Rb at 3.04 and 3.26 Å", "O3": "1 Nb at 1.83 Å and 5 Rb (2 at 2.85, 1 at 2.96 and 2 at 2.97 Å)", "O4": "2 Nb at 1.86 and 2.33 Å (174° apart), 2 Pb at 2.87 Å and 2 Rb at 3.03 Å"}, "shortest_distances_of_other_pairs_Å": {"Pb–Nb": 3.44, "Rb–Nb": 3.56, "Rb–Rb": 3.9, "Pb–Pb": 3.99, "Nb–Nb": 3.99}, "lowest_mixture_of_other_formulas": [{"formula": "RbNbO3", "space_group": "P-1", "share_of_atoms": 0.833, "formation_energy_eV_per_atom": -2.728, "structure_is_from": "the Materials Project"}, {"formula": "PbO", "space_group": "P4/nmm", "share_of_atoms": 0.167, "formation_energy_eV_per_atom": -1.248, "structure_is_from": "the Materials Project"}], "energy_above_that_mixture_meV_per_atom": -4}, "notes_on_the_results": {"notes": ["The crystal's relaxation began in space group Cm with 12 atoms in the primitive cell, and ended within 0.03 Å of the higher symmetry of space group Imm2.", "Through its 8 O, Pb shares faces with 2 Pb and 4 Nb, and corners with 4 Nb. Through its 6 O, Nb shares faces with 2 Pb, and corners with 2 Pb and 5 Nb (Nb–O–Nb 160 to 174°). That count leaves out Rb.", "No other structure of this formula was found to lie lower.", "No moments survive from a start with parallel spins.", "The band gap is indirect, from the zone-boundary point k = (0, 0.5, 0.5) to the zone-boundary point k = (0, 1, 0). The least direct gap lies at a point near k = (0.18, 0.91, 0). Here k is in the reciprocal axes of the conventional cell."]}, "run_times": {"relaxation_and_ground_state": ["The learned potential PET-MAD, first guess at the structure, which DFT may not use (12 atoms): 10 s on 4 vCPUs (AMD EPYC).", "r²SCAN single point, 2 runs (12 atoms): 10 s (35 k-points) and 21 s (60 k-points, spin-polarised) on 4 vCPUs (Intel Xeon).", "r²SCAN relaxation (12 atoms, 60 k-points, 9 steps): 42 s on 4 vCPUs (Intel Xeon).", "r²SCAN relaxation (12 atoms, 200 k-points, 2 steps): 11 s on 16 vCPUs (Intel Xeon).", "r²SCAN single point with band energies (12 atoms, 60 k-points, bands at 134 k-points): 16 s on 16 vCPUs (Intel Xeon).", "r²SCAN single point with band energies, 2 runs (12 atoms, 60 k-points): 9 s (bands at 15 k-points) and 28 s (bands at 51 k-points) on 4 vCPUs (Intel Xeon).", "r²SCAN+SOC single point with band energies (12 atoms, 35 k-points, bands at 11 k-points): 12 s on 16 vCPUs (Intel Xeon).", "Together these used 18 vCPU-minutes."]}}